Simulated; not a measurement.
{"formula": "Ru4AlSi3", "space_group": "I4/mmm", "property": "electric field gradients and quadrupole couplings", "method": {"name": "r²SCAN", "program": "dft", "known_error": "In our tests on 74 crystals, 83 quadrupole couplings of various elements lay typically 10% from the measured ones, and within 25% four times in five, though small ones can be far off."}, "notes": ["The gradients are for atoms at rest. Vzz is the tensor's principal value of largest size. A coupling is the size of eQVzz/h, for the isotope's tabulated quadrupole moment Q (Stone, IAEA, INDC(NDS)-0833, 2021). A site's number counts its element's sites in the structure's order."], "caution": "Some of these results are doubtful; see the notes after them.", "structure": {"cell": {"a": 4.127, "c": 11.706}, "sites": [["Ru", "8g", 0, 0.5, 0.128], ["Al", "2a", 0, 0, 0], ["Si", "2b", 0, 0, 0.5], ["Si", "4e", 0, 0, 0.2474]], "relaxed_in": "r²SCAN", "starting_structure": "a calculated one from the Alexandria database"}, "values": {"sites": {"Ru": {"Vzz_1e21_V_per_m2": -1.1, "asymmetry": 0.51, "isotope": "101Ru", "quadrupole_coupling_size_MHz": 12.3, "highest_NQR_line_MHz": 3.51}, "Al": {"Vzz_1e21_V_per_m2": -0.13, "asymmetry": 0.0, "Vzz_axis": "along c", "isotope": "27Al", "quadrupole_coupling_size_MHz": 0.46, "highest_NQR_line_MHz": 0.138}, "Si1": {"Vzz_1e21_V_per_m2": 0.81, "asymmetry": 0.0}, "Si2": {"Vzz_1e21_V_per_m2": -0.38, "asymmetry": 0.0}}}, "ground_state": {"method": "r²SCAN", "program": "dft", "energy_above_hull_meV_per_atom": 5, "magnetic_order": "none"}, "notes_on_the_results": {"notes": ["By Löwdin's projections, Al's p orbital along the axis of Vzz holds 0.73 electrons, and the two across it 0.72 each on average. These counts move charge from anions to cations, so they compare only between sites with like neighbours, and to about 0.03 electron. In our tests an imbalance of under 0.2 electron followed the gradient poorly.", "At Ru, Si1 and Si2, a coarser mesh of k-points may change the gradient by up to a quarter, or by 0.04 × 10²¹ V/m² where it is small.", "The remaining notes are on the crystal's structure and ground state.", "The crystal lies 5 meV per atom above another structure of this formula, one from our own calculations in space group R-3m."]}, "run_times": {"this_property": ["r²SCAN single point with electric field gradients (8 atoms, 4,000 k-points): 7 s on 16 vCPUs (Intel Xeon).", "r²SCAN single point with electric field gradients (8 atoms, 1,944 k-points): 19 s on 4 vCPUs (AMD EPYC).", "r²SCAN single point (8 atoms, 864 k-points): 15 s on 4 vCPUs (Intel Xeon).", "Together these used 4.1 vCPU-minutes."]}}